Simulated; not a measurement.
{"material": "amorphous Hf₆₃Y₃₇ oxide", "family": "amorphous high-κ oxides", "design": {"base": "Hf", "second": "Y", "second_percent": 37, "third": null, "third_percent": 0, "fourth": null, "fourth_percent": 0, "nitrogen": 0}, "nominal_atomic_percent": {"Hf": 22.38, "O": 64.48, "Y": 13.14}, "method": "One cell of this glass, which learned potentials quenched from the melt and DFT then relaxed. One cell's values scatter about the glass's. Springs kept the hot anions from pairing. So fast a quench leaves more disorder than a real glass has, and the composition may really crystallise or unmix. VASP then calculated the cells in r²SCAN+rVV10 at one k-point, without spin. A cell counts as relaxed if no force is over 0.15 eV/Å. A learned potential proposes how the ions follow a strain or a field, and directions in which it slides are pinned. That can leave one cell's modulus a fifth too high. The moduli are Voigt's averages, an upper bound. Neighbours are counted within 1.32 times the cation's usual distance to its three nearest anions, and their means are over the cations. The mean bond length averages each kind of bond's median. The formation energy is from the elements' crystals and molecules, whose runs had their own cutoff and k-meshes, with no correction. The electrons' responses are plain r²SCAN's. The spectrum is of independent electrons on a finer mesh, with the empty bands raised by HSE06's shift. Tauc's line is fitted where α is 30,000 to 200,000 per cm, and no gap is given where it ends well below the cells' lowest transitions. The index is at 633 nm, from ε∞ in a finite field, with that spectrum's dispersion.", "check_against_measurements": {"summary": "Against measurements on dense films and bulk glasses of oxides and oxynitrides, this method's mean error, and its root-mean-square error in a change, were: density 1% low and 5% (45 cases); Young's modulus 18% low and 21% (29 cases); index 1% high and 3% (34 cases); dielectric constant κ 3% low and 37% (76 cases); Tauc gap 13% low and 23% (31 cases, and 1 with no value). Over amorphous materials of all sorts, they were 1% high and 2% for 50 bond lengths, and 1% high and 13% for 53 coordination numbers. No formation energy or thermal conductivity was compared.", "properties": {"density": {"bar": "met", "least_change_taken_as_resolved": "12%"}, "Young's modulus": {"bar": "missed, with an error in a change of 21% (23% among films), against a bar of 11% and 64% for predicting no change", "least_change_taken_as_resolved": "26%"}, "refractive index": {"bar": "missed, with an error in a change of 4.1% among films, against a bar of 3.5% and 19% for predicting no change", "least_change_taken_as_resolved": "7%"}, "dielectric constant κ": {"bar": "missed, with an error in a change of 37% (45% among films), against a bar of 15% and 90% for predicting no change", "least_change_taken_as_resolved": "57%"}, "Tauc gap": {"bar": "missed, with an error in a change of 23%, against a bar of 9% and 39% for predicting no change", "least_change_taken_as_resolved": "26%"}, "mean bond length": {"bar": "missed, with an error in a change of 2.7% among films, against a bar of 2% and 22% for predicting no change", "least_change_taken_as_resolved": "4%"}, "mean coordination number": {"bar": "missed, with an error in a change of 13% (15% among films), against a bar of 10% and 69% for predicting no change", "least_change_taken_as_resolved": "17%"}}}, "atoms_in_the_cell": {"Hf": 22, "O": 62, "Y": 12}, "density_g_per_cm3": 7.739, "youngs_modulus_gpa": 132.406, "mean_coordination": 6.294, "mean_bond_length_angstrom": 2.172, "formation_energy_ev_per_atom": -3.767, "static_dielectric_constant": 18.212, "refractive_index": 2.024, "tauc_gap_ev": 5.409, "bulk_modulus_gpa": 89.819, "shear_modulus_gpa": 52.781, "electronic_dielectric_constant": 3.979, "hse06_gap_between_levels_at_gamma_ev": 5.33, "failures": [], "structure_from_the_learned_potential": {"cubic_cell_side_angstrom": 10.938, "positions_angstrom": {"Hf": [[4.311, 2.644, 10.115], [4.736, 5.011, 5.145], [2.335, 3.795, 7.316], [3.704, 8.189, 2.967], [4.357, 5.94, 9.619], [6.939, 3.746, 8.104], [1.049, 5.057, 10.113], [9.233, 6.354, 0.98], [6.347, 8.197, 5.228], [1.099, 10.324, 3.228], [5.189, 1.739, 6.44], [9.285, 3.289, 10.121], [3.079, 10.369, 5.832], [0.394, 4.69, 4.035], [10.677, 9.094, 7.78], [7.99, 5.492, 4.047], [3.354, 5.002, 1.94], [10.276, 7.487, 4.903], [8.237, 10.638, 6.295], [3.666, 10.864, 0.799], [9.824, 5.676, 7.677], [7.439, 7.536, 8.877]], "O": [[3.356, 9.789, 10.05], [9.472, 1.745, 0.48], [10.457, 0.283, 2.551], [0.539, 9.566, 9.59], [1.729, 9.466, 7.133], [10.912, 3.023, 2.928], [3.573, 5.529, 6.934], [0.197, 7.262, 6.826], [4.448, 3.527, 0.925], [0.824, 4.955, 7.943], [5.759, 4.453, 9.664], [3.834, 6.696, 4.513], [1.546, 1.968, 7.661], [8.288, 7.605, 4.433], [9.925, 5.282, 9.708], [3.7, 3.214, 5.808], [2.42, 1.031, 2.281], [6.437, 6.073, 5.336], [0.91, 3.477, 5.608], [9.86, 5.848, 3.018], [9.411, 7.659, 8.518], [1.792, 4.25, 0.892], [5.052, 2.566, 8.241], [2.663, 1.46, 10.542], [7.138, 8.783, 7.157], [0.226, 6.612, 0.426], [3.016, 4.12, 9.288], [2.2, 9.514, 1.721], [9.14, 3.511, 7.846], [4.89, 6.183, 0.613], [6.316, 3.448, 6.192], [1.453, 0.47, 4.953], [9.76, 9.243, 5.894], [4.211, 0.814, 4.886], [7.336, 6.185, 2.27], [7.657, 3.69, 3.287], [9.616, 5.394, 5.524], [2.537, 9.059, 4.36], [4.526, 8.895, 6.219], [4.984, 4.592, 3.207], [4.737, 9.378, 1.53], [3.85, 0.31, 7.527], [7.219, 9.963, 4.711], [8.66, 8.299, 1.402], [6.594, 0.501, 7.194], [5.272, 0.942, 10.877], [1.109, 6.479, 4.608], [2.447, 6.614, 9.756], [10.811, 8.752, 3.454], [2.339, 4.319, 3.518], [0.34, 3.088, 10.035], [5.699, 8.091, 3.344], [9.82, 0.093, 7.716], [7.579, 6.651, 10.638], [2.736, 6.91, 1.852], [6.924, 9.378, 9.948], [7.665, 0.311, 1.995], [9.016, 1.213, 5.191], [7.521, 2.396, 9.574], [8.616, 4.334, 0.751], [5.312, 7.441, 8.798], [7.684, 5.677, 7.935]], "Y": [[1.975, 0.174, 8.855], [1.632, 8.217, 0.055], [6.462, 4.471, 1.329], [5.277, 9.711, 8.337], [8.926, 1.955, 2.882], [2.528, 2.23, 4.183], [8.763, 9.638, 3.044], [10.455, 2.047, 6.692], [2.46, 7.259, 6.159], [0.811, 2.164, 1.04], [7.523, 0.475, 10.837], [6.443, 7.974, 1.122]]}}, "structure_relaxed_by_dft": {"cubic_cell_side_angstrom": 10.87, "positions_angstrom": {"Hf": [[4.338, 2.592, 10.027], [4.713, 4.98, 5.09], [2.351, 3.747, 7.282], [3.66, 8.141, 2.985], [4.281, 5.866, 9.385], [6.895, 3.718, 8.007], [1.053, 5.0, 10.054], [9.179, 6.315, 0.963], [6.262, 8.139, 5.219], [1.081, 10.272, 3.228], [5.155, 1.731, 6.348], [9.24, 3.238, 10.028], [3.019, 10.343, 5.834], [0.448, 4.717, 3.991], [10.577, 9.043, 7.777], [7.936, 5.46, 4.023], [3.405, 4.952, 1.854], [10.205, 7.46, 4.885], [8.16, 10.573, 6.27], [3.65, 10.793, 0.807], [9.771, 5.639, 7.628], [7.365, 7.478, 8.816]], "O": [[3.307, 9.701, 9.996], [9.431, 1.683, 0.439], [10.382, 0.281, 2.497], [0.485, 9.523, 9.595], [1.692, 9.412, 7.144], [0.064, 2.975, 2.963], [3.653, 5.5, 7.057], [0.18, 7.221, 6.825], [4.501, 3.389, 0.948], [0.836, 4.917, 7.886], [5.712, 4.406, 9.579], [3.844, 6.725, 4.605], [1.549, 1.941, 7.592], [8.224, 7.572, 4.406], [9.863, 5.231, 9.647], [3.679, 3.221, 5.736], [2.409, 1.003, 2.283], [6.41, 6.036, 5.326], [0.953, 3.507, 5.579], [9.825, 5.832, 2.998], [9.34, 7.598, 8.511], [1.791, 4.196, 0.907], [4.952, 2.638, 8.101], [2.658, 1.447, 10.502], [7.101, 8.751, 7.119], [0.249, 6.544, 0.435], [2.968, 4.05, 9.28], [2.192, 9.447, 1.731], [9.077, 3.461, 7.786], [4.8, 6.078, 0.515], [6.293, 3.431, 6.078], [1.369, 0.511, 4.964], [9.686, 9.194, 5.883], [4.149, 0.811, 4.825], [7.317, 6.148, 2.232], [7.602, 3.67, 3.258], [9.567, 5.361, 5.482], [2.492, 9.035, 4.366], [4.472, 8.882, 6.232], [5.012, 4.66, 3.158], [4.709, 9.311, 1.538], [3.809, 0.368, 7.502], [7.13, 9.91, 4.693], [8.59, 8.263, 1.348], [6.552, 0.548, 7.199], [5.245, 0.826, 10.657], [1.142, 6.484, 4.629], [2.402, 6.581, 9.624], [10.723, 8.708, 3.428], [2.41, 4.367, 3.515], [0.36, 3.03, 9.945], [5.665, 8.01, 3.317], [9.742, 0.121, 7.689], [7.504, 6.521, 10.561], [2.738, 6.852, 1.859], [6.883, 9.268, 9.913], [7.572, 0.349, 1.987], [8.948, 1.193, 5.119], [7.42, 2.402, 9.555], [8.654, 4.26, 0.784], [5.258, 7.426, 8.709], [7.627, 5.632, 7.856]], "Y": [[1.912, 0.187, 8.84], [1.635, 8.156, 0.067], [6.474, 4.448, 1.218], [5.224, 9.704, 8.359], [8.868, 1.967, 2.851], [2.464, 2.252, 4.129], [8.667, 9.59, 3.015], [10.424, 2.017, 6.571], [2.455, 7.234, 6.241], [0.799, 2.108, 1.028], [7.518, 0.433, 10.753], [6.358, 7.879, 1.094]]}}, "run_times": ["melt and quench on the learned potential PET-MAD-S 1.6 (with VASP's single points, to correct its pressure), 6 runs (96 to 104 atoms): 3,754 to 8,834 s each on 4 vCPUs (AMD EPYC, Intel Xeon).", "r²SCAN+rVV10 relaxation in VASP, 6 runs (96 to 104 atoms): 282 to 2,022 s each on 16 vCPUs (AMD EPYC, Intel Xeon).", "r²SCAN response to a field in VASP, 4 runs (96 to 104 atoms): 823 to 2,108 s each on 16 vCPUs (AMD EPYC, Intel Xeon).", "r²SCAN+rVV10 force constants in VASP, 4 runs (96 to 104 atoms): 548 to 1,080 s each on 16 vCPUs (AMD EPYC, Intel Xeon).", "r²SCAN+rVV10 elastic constants in VASP, 6 runs (96 to 104 atoms): 655 to 1,992 s each on 16 vCPUs (AMD EPYC, Intel Xeon).", "HSE06 levels in VASP, 4 runs (96 to 104 atoms): 265 to 337 s each on 16 vCPUs (AMD EPYC, Intel Xeon).", "r²SCAN optical spectrum in VASP, 4 runs (96 to 104 atoms): 811 to 2,467 s each on 16 vCPUs (AMD EPYC)."]}